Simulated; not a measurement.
{"formula": "Na3CeRh2Se6", "space_group": "C2/m", "property": "magnetic ground state among collinear orders", "method": {"name": "r²SCAN", "program": "dft", "known_error": "On compounds of Ce, Yb and the actinides in our tests, it told rightly whether a magnet has a net moment or is an antiferromagnet in 29 of 41, and gave moments to 30 of 43 that have no magnetic order. Its competing phases and elements may have used any of our builds. Put on one zero, their energies agreed within 0.13 meV per atom in nine of ten, but about one magnetic run in fifty ended in another state."}, "notes": ["The moments are spins alone, and a site's is that within a sphere whose radius is about 0.4 of its atom's shortest bond.", "The polarisation is averaged over about 0.1 eV.", "r²SCAN leaves the 4f electron of trivalent Ce at the Fermi level, which can make an insulator a metal. A partly filled 4f shell has several states in r²SCAN, and a calculation can end in one that is up to 0.1 eV per atom above the lowest.", "r²SCAN can give a metal moments that are too large, or that the real one lacks, and can choose the wrong order.", "The moment on Ce is the spin alone, without the orbital moment, which opposes the spin and is usually larger."], "caution": "Some of these results are doubtful; see the notes after them.", "structure": {"cell": {"a": 6.636, "b": 11.546, "c": 7.389, "beta": 108.03}, "sites": [["Na", "2a", 0, 0, 0], ["Na", "4g", 0, 0.3439, 0], ["Ce", "2d", 0, 0.5, 0.5], ["Rh", "4h", 0, 0.1674, 0.5], ["Se", "4i", 0.1959, 0, 0.7111], ["Se", "8j", 0.2395, 0.1886, 0.2893]], "relaxed_in": "r²SCAN", "starting_structure": "a calculated one from the Alexandria database"}, "values": {"magnetic_order": "ferromagnetic", "kind_of_order_is_decided_in_this_method": false, "net_moment_μB_per_formula_unit": 0.99, "magnetisation_T": 0.043, "site_moments_μB": {"Ce": 0.91, "Rh": 0.04}, "spin_polarisation_at_fermi_level_percent": 83, "list_of_orders": [{"order": "spins opposed in none of the Ce–Ce pairs at 6.64 Å, all at 6.66 Å and none at 7.39 Å", "energy_meV_per_magnetic_atom": -29}, {"order": "spins opposed in all of the Ce–Ce pairs at 6.64 Å, half at 6.66 Å and none at 7.39 Å", "energy_meV_per_magnetic_atom": -6.8}, {"order": "parallel spins", "energy_meV_per_magnetic_atom": 0}, {"order": "spins opposed in all of the Ce–Ce pairs at 6.64 Å, half at 6.66 Å and all at 7.39 Å", "energy_meV_per_magnetic_atom": 1.4}]}, "ground_state": {"method": "r²SCAN", "program": "dft", "energy_above_hull_meV_per_atom": 78}, "notes_on_the_results": {"notes": ["By their coarse meshes of k-points, the list's energies can be several meV off.", "The magnetic order is undecided, since the states that were compared may fill their orbitals differently. The values are for the one that ends lowest.", "This is the lowest state found from seven collinear starts. The list's distances and energies, per Ce, are from rougher runs with fewer k-points, on the structure relaxed from parallel spins. With the two compared states relaxed and with the full k-points, the best other state lies 43 meV per Ce higher. The list leaves out further states, from +8.8 up.", "The rougher runs and the final ones disagree by far more than their k-points explain, so they probably reached different fillings of the orbitals. So the differences from parallel spins in the list aren't couplings of the spins, and the order is in doubt.", "The ground state's Fermi level lies about 0.2 eV above a gap of about 0.8 eV, with 1 electron between them for every 12 atoms. The minority spin has a gap of 0.95 eV, with the Fermi level within 0.05 eV of its upper edge."]}}